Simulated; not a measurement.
{"formula": "C10H16CoN2O4S4", "space_group": "P2_1/c", "property": "band gap", "method": {"name": "HSE06, without phonons or spin–orbit coupling", "program": "dft", "known_error": "In our tests on 44 magnetic insulators of 3d metals, HSE06 missed the measured gap, mostly an edge of absorption, by 0.7 eV on average, and was usually too wide."}, "notes": ["The least direct gap is taken within one spin.", "HSE06's band edges were sought on its k-mesh, at points where the ground state's bands lie at or near their edges, and where its own levels pointed to a narrower gap. So a place that symmetry doesn't fix is usually taken from those bands, and is only rough.", "Excitations within a partly filled d shell can absorb light far below this gap.", "Coordinates of k are in the reciprocal axes of the conventional cell.", "The remaining notes are on the crystal's structure and ground state.", "r²SCAN+rVV10 can choose the wrong magnetic order, or give one to a crystal that really has none."], "caution": "The crystal's structure or ground state is in some doubt; see the notes after the results.", "structure": {"cell": {"a": 4.975, "b": 18.703, "c": 8.364, "beta": 98.37}, "sites": [["N", "4e", 0.2636, 0.1097, 0.2057], ["H", "4e", 0.0552, 0.1091, 0.7229], ["H", "4e", 0.1848, 0.0449, 0.597], ["H", "4e", 0.1953, 0.5785, 0.1714], ["H", "4e", 0.1876, 0.644, 0.0173], ["H", "4e", 0.4053, 0.111, 0.6995], ["H", "4e", 0.4406, 0.0008, 0.8382], ["H", "4e", 0.3909, 0.5663, 0.0139], ["H", "4e", 0.5241, 0.242, 0.8816], ["Co", "2a", 0, 0, 0], ["C", "4e", 0.0687, 0.1504, 0.1211], ["C", "4e", 0.2306, 0.0763, 0.7081], ["C", "4e", 0.3169, 0.6063, 0.0921], ["C", "4e", 0.4066, 0.217, 0.3122], ["C", "4e", 0.4568, 0.1458, 0.3125], ["O", "4e", 0.2818, 0.0318, 0.8467], ["O", "4e", 0.2658, 0.0383, 0.1915], ["S", "4e", 0.1202, 0.2382, 0.1788], ["S", "4e", 0.1914, 0.6185, 0.5124]], "relaxed_in": "r²SCAN+rVV10", "starting_structure": "a measured one from the Crystallography Open Database"}, "values": {"band_gap_eV": 3.75, "gap_type": "indirect", "valence_top_at": "near k = (0.33, 0, 0)", "conduction_bottom_at": "Γ", "least_direct_gap_eV": 3.85, "least_direct_gap_at": "Γ"}, "ground_state": {"method": "r²SCAN+rVV10", "program": "dft", "energy_above_hull_meV_per_atom": 297, "band_gap_eV": 1.64, "magnetic_order": "ferromagnetic", "kind_of_order_is_decided_in_this_method": false}, "notes_on_the_results": {"notes": ["Both edges belong to the minority spin.", "The remaining notes are on the crystal's structure and ground state.", "Its volume ends 6% smaller than in the measured structure from which it began. The calculation leaves out thermal and zero-point expansion.", "The magnetic order is undecided, since the lowest states are too close to rank with confidence.", "The gap depends on the order: in r²SCAN+rVV10 and on the same k-points, another state, with opposed spins and no net moment, has a gap that is 0.06 eV wider."]}, "run_times": {"this_property": ["HSE06 single point with band energies (74 atoms, 10 k-points, bands at 8 k-points, spin-polarised): 2.1 min on 32 vCPUs (Intel Xeon)."]}}